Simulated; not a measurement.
{"formula": "C12H15NO", "space_group": "P2_1", "property": "refractive index and optical absorption", "method": {"name": "r²SCAN+rVV10 by independent particles, moved to HSE06's gap, without excitons, local fields, phonons or spin–orbit coupling", "program": "dft", "known_error": "In our tests on three crystals of molecules or rare-gas atoms the refractive index was 6 to 9% too high, partly because their relaxed cells are denser than the measured ones."}, "notes": ["Local fields, which are strong in a molecule or a molecular ion, would lower the index most along its bonds, and can halve the birefringence, though they hardly changed a carbonate's.", "The onsets rest on HSE06's gap, which is too narrow in such crystals, and leave out excitons, which lower a real edge and so take back much of that error, or reverse it. In our two tests, that gap lay 0.3 and 0.4 eV above the measured edge of absorption.", "Coordinates of k are in the reciprocal axes of the conventional cell.", "The remaining notes are on the crystal's structure and ground state.", "In a crystal of molecules, the gap in r²SCAN+rVV10 was typically 35 to 45% narrower than by G₀W₀ in our tests."], "caution": "Some of these results are doubtful; see the notes after them.", "values": {"refractive_index_at_long_wavelengths": 1.65, "electronic_permittivity": 2.72, "refractive_index_at_589_nm": 1.67, "refractive_index_at_589_nm_by_polarisation": {"along b": 1.63, "at 34° from a": 1.63, "at 46° from c": 1.74}, "birefringence_at_long_wavelengths": 0.104, "birefringence_at_589_nm": 0.115, "abbe_number": 51, "onset_of_direct_absorption_at_1_per_μm_eV": 5.41, "onset_above_band_gap_eV": 0.34, "onset_of_direct_absorption_at_10_per_μm_eV": 6.47, "direct_absorption_at_589_nm_per_μm": 0, "efficiency_of_an_ideal_solar_cell_0.5_μm_thick_by_direct_absorption_percent": 0.0}, "structure": {"cell": {"a": 7.15, "b": 6.384, "c": 10.873, "beta": 101.88}, "sites": [["C", "2a", 0.0051, 0, 0.2555], ["C", "2a", 0.0424, 0.1048, 0.7673], ["C", "2a", 0.0999, 0.347, 0.9565], ["C", "2a", 0.108, 0.3244, 0.8155], ["C", "2a", 0.1131, 0.0417, 0.6495], ["C", "2a", 0.1581, 0.9882, 0.3482], ["C", "2a", 0.2792, 0.2405, 0.0301], ["C", "2a", 0.3246, 0.3538, 0.821], ["C", "2a", 0.3305, 0.0449, 0.6755], ["C", "2a", 0.367, 0.4072, 0.6039], ["C", "2a", 0.4069, 0.2665, 0.7118], ["C", "2a", 0.4234, 0.2645, 0.9474], ["H", "2a", 0.0339, 0.7844, 0.0257], ["H", "2a", 0.0464, 0.6543, 0.7789], ["H", "2a", 0.0555, 0.1473, 0.5717], ["H", "2a", 0.0613, 0.8854, 0.6188], ["H", "2a", 0.1136, 0.5958, 0.2482], ["H", "2a", 0.1062, 0.5126, 0.9806], ["H", "2a", 0.0979, -0.0089, 0.8416], ["H", "2a", 0.2155, 0.8408, 0.389], ["H", "2a", 0.2299, 0.1299, 0.3879], ["H", "2a", 0.2598, 0.0721, 0.043], ["H", "2a", 0.3331, 0.3059, 0.1234], ["H", "2a", 0.3558, 0.5222, 0.8321], ["H", "2a", 0.3871, -0.0115, 0.5959], ["H", "2a", 0.3869, 0.9417, 0.7553], ["H", "2a", 0.437, 0.7625, 0.2572], ["O", "2a", 0.4073, 0.7234, 0.0243], ["N", "2a", 0.3372, 0.5186, 0.5184]], "relaxed_in": "r²SCAN+rVV10", "starting_structure": "a measured one from the Crystallography Open Database"}, "ground_state": {"method": "r²SCAN+rVV10", "program": "dft", "energy_above_hull_meV_per_atom": 173, "magnetic_order": "none"}, "notes_on_the_results": {"notes": ["Every transition is moved up by 1.12 eV, which makes the least direct gap 5.10 eV, as in HSE06. The band gap in HSE06 is 5.07 eV, and without phonons nothing is absorbed between the two.", "The transition across r²SCAN+rVV10's least direct gap, at a point near k = (0.5, 0.2, 0), is weak: its Kane energy 2|p|²/m is 0.02 eV, as a mean over polarisations. The first transition at that point whose mean Kane energy is 1 eV or more lies 1.40 eV higher.", "Direct absorption that is under 1 per μm, but can still matter in a thick piece, begins at the least direct gap of 5.10 eV.", "Some polarisation reaches 1 per μm at 5.30 eV, but from 5.78 to 6.36 eV none does, and only at 6.45 eV do they all. The first polarisation lies at 28° from a and the last at 39° from a, 11° apart. In between, the strongest absorption falls back to 0.00 per μm, at 6.14 eV.", "Up to 12 eV, the mean ε₂, smoothed by 0.1 eV, has peaks of 2.8 at 6.6 eV, 1.5 at 7.8 eV and 2.6 at 9.5 eV.", "A weaker band lies below the main absorption, and the onset at 1 per μm may be either's.", "The remaining notes are on the crystal's structure and ground state.", "Its volume ends 5% smaller than in the measured structure from which it began. The calculation leaves out thermal and zero-point expansion."]}, "run_times": {"this_property": ["HSE06 single point with band energies (58 atoms, 12 k-points, bands at 8 k-points): 34 s on 16 vCPUs (AMD EPYC).", "r²SCAN+rVV10 single point with independent-particle optics (58 atoms, 36 k-points, 18-point k-mesh for the optics, 201 bands, k·p interpolation between the k-points): 29 s on 16 vCPUs (AMD EPYC).", "r²SCAN+rVV10 single point with independent-particle optics (58 atoms, 36 k-points, 1 k-point for the optics, 83 empty bands): 32 s on 16 vCPUs (AMD EPYC).", "Together these used 25 vCPU-minutes."]}}